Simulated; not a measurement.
{"formula": "Ba2Pt4Ga3Sb", "space_group": "P-4m2", "property": "Bader charges", "method": {"name": "r²SCAN, with Bader's analysis of the density", "program": "our DFT code", "known_error": "In our tests on over 100 crystals, our DFT code's and VASP's mean charges of an element differed by 0.01 e in the median, and by about 0.3 e at most, in perchlorates, where our DFT code's match a calculation with all the electrons."}, "notes": ["Sites are numbered by element in the order of the structure's list, and are given only where an element's atoms differ by 0.05 e or more.", "A Bader charge is not an oxidation state: in a salt it's usually smaller, and in an alloy it also counts how the atoms share the space.", "Our own script averages the atoms' charges, and gives any maximum of the density on a bond between two like atoms of a non-metal or metalloid to those atoms.", "Electrons between the atoms, as in an electride, count as an atom's unless the density has a maximum there.", "The values leave out spin–orbit coupling."], "values": {"mean_charges_e": {"Ba": 1.31, "Pt": -1.11, "Ga": 0.5, "Sb": 0.32}, "charges_of_unlike_sites_e": {"Pt1": -0.96, "Pt2": -0.96, "Pt3": -1.26}, "mean_basin_volumes_Å3": {"Ba": 24.0, "Pt": 25.5, "Ga": 15.3, "Sb": 21.8}}, "structure": {"cell": {"a": 4.609, "c": 10.25}, "sites": [["Ba", "2g", 0, 0.5, 0.2415], ["Pt", "1a", 0, 0, 0], ["Pt", "1b", 0.5, 0.5, 0], ["Pt", "2g", 0, 0.5, 0.6302], ["Ga", "1c", 0.5, 0.5, 0.5], ["Ga", "2g", 0, 0.5, 0.884], ["Sb", "1d", 0, 0, 0.5]], "relaxed_in": "r²SCAN", "starting_structure": "a calculated one from the Alexandria database"}, "ground_state": {"method": "r²SCAN", "program": "our DFT code", "energy_above_hull_meV_per_atom": 51, "magnetic_order": "none"}, "run_times": {"this_property": ["Our DFT code, r²SCAN single point with Bader charges (10 atoms, 384 k-points): 47 s on 4 vCPUs (AMD EPYC)."]}}